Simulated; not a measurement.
{"formula": "C14H13AgN2O10", "space_group": "P-1", "property": "spin–orbit splittings at the band edges", "method": {"name": "r²SCAN with spin–orbit coupling", "program": "dft", "known_error": "In our tests on 11 semiconductors with no atom heavier than tellurium, r²SCAN's split-off energies were typically 5% under the measured ones (in Carrier and Wei, arXiv:cond-mat/0403409), while its gaps are usually too narrow, and its spin splittings have had only one test against measurement (Sakano et al., arXiv:1205.3005)."}, "notes": ["The bands, and so the gap, were made self-consistent with spin–orbit coupling, with no atom moved.", "The crystal has an inversion, which with time reversal keeps every level twofold, so no band's spins are split.", "Coordinates of k are in the reciprocal axes of the conventional cell.", "The remaining notes are on the crystal's structure and ground state.", "r²SCAN+rVV10 puts Cu's and Ag's filled d levels too high, so such a compound's gap is typically 0.6 to 1.1 eV too narrow, and can close."], "caution": "The crystal's structure or ground state is in some doubt; see the notes after the results.", "structure": {"cell": {"a": 6.496, "b": 8.171, "c": 15.028, "alpha": 95.62, "beta": 101.7, "gamma": 101.66}, "sites": [["Ag", "2i", 0.0384, 0.3491, 0.751], ["C", "2i", 0.0653, 0.7352, 0.5571], ["C", "2i", 0.0764, 0.6997, 0.466], ["C", "2i", 0.0874, 0.2203, 0.9457], ["C", "2i", 0.0953, 0.1894, 0.4225], ["C", "2i", 0.1895, 0.4063, 0.9671], ["C", "2i", 0.2097, 0.1817, 0.5835], ["C", "2i", 0.2357, 0.147, 0.4944], ["C", "2i", 0.2334, 0.7615, 0.8377], ["C", "2i", 0.248, 0.614, 0.4438], ["C", "2i", 0.2543, 0.6635, 0.9167], ["C", "2i", 0.2828, 0.4786, 0.0577], ["C", "2i", 0.3395, 0.1166, 0.6604], ["C", "2i", 0.3479, 0.7461, 0.0057], ["C", "2i", 0.3641, 0.6515, 0.0774], ["O", "2i", 0.0164, 0.8414, 0.1332], ["O", "2i", 0.1116, 0.1406, 0.0149], ["O", "2i", 0.1513, 0.6963, 0.7586], ["O", "2i", 0.2651, 0.5881, 0.3632], ["O", "2i", 0.2984, 0.1253, 0.7371], ["O", "2i", 0.3028, 0.0881, 0.2489], ["O", "2i", 0.3134, 0.9247, 0.8635], ["O", "2i", 0.3657, 0.5749, 0.514], ["O", "2i", 0.4651, 0.4169, 0.2601], ["O", "2i", 0.4859, 0.0458, 0.637], ["N", "2i", 0.059, 0.2602, 0.6037], ["N", "2i", 0.1769, 0.4961, 0.8972], ["H", "1a", 0, 0, 0], ["H", "1h", 0.5, 0.5, 0.5], ["H", "2i", 0.1096, 0.1629, 0.3523], ["H", "2i", 0.181, 0.7027, 0.6107], ["H", "2i", 0.2019, 0.0243, 0.1932], ["H", "2i", 0.2904, 0.4005, 0.1116], ["H", "2i", 0.3024, 0.988, 0.8097], ["H", "2i", 0.3614, 0.085, 0.482], ["H", "2i", 0.3547, 0.2086, 0.2443], ["H", "2i", 0.4093, 0.4776, 0.3063], ["H", "2i", 0.4049, 0.8818, 0.0179], ["H", "2i", 0.4379, 0.7111, 0.1474], ["H", "2i", 0.381, 0.5661, 0.7166], ["H", "2i", 0.4296, 1.0071, 0.3094]], "relaxed_in": "r²SCAN+rVV10", "starting_structure": "a measured one from the Crystallography Open Database"}, "values": {"r²SCAN_gap_without_the_coupling_eV": 2.28, "r²SCAN_gap_with_the_coupling_eV": 2.25, "valence_top_at": "zone-boundary point k = (0.5, −0.5, 0)", "conduction_bottom_at": "near k = (0.33, −0.5, 0)", "valence_spin_splitting_meV": 0, "valence_spin_splitting_coefficient_α_eV_Å": 0, "conduction_spin_splitting_meV": 0, "conduction_spin_splitting_coefficient_α_eV_Å": 0}, "ground_state": {"method": "r²SCAN+rVV10", "program": "dft", "energy_above_hull_meV_per_atom": 177, "magnetic_order": "none"}, "notes_on_the_results": {"notes": ["Without the coupling, neither edge is a threefold level that lies clear of the other bands, so no split-off energy is given.", "The remaining notes are on the crystal's structure and ground state.", "Its volume ends 7% smaller and its cell's a ends 6% shorter than in the measured structure from which it began. The calculation leaves out thermal and zero-point expansion."]}, "run_times": {"this_property": ["r²SCAN single point, 2 runs (80 atoms): 16 s (18 k-points) and 20 s (60 k-points) on 16 vCPUs (AMD EPYC).", "r²SCAN single point with band energies, 2 runs (80 atoms, 18 k-points): 37 s (bands at 75 k-points) and 41 s (bands at 54 k-points) on 16 vCPUs (AMD EPYC).", "r²SCAN+SOC single point with band energies (80 atoms, 18 k-points, with a search for the band edges over many further k-points): 62 s on 16 vCPUs (AMD EPYC).", "Together these used 47 vCPU-minutes."]}}